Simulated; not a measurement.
{"formula": "YAu2Ga", "space_group": "R-3m", "property": "electric field gradients and quadrupole couplings", "method": {"name": "r²SCAN", "program": "dft", "known_error": "These runs use's own PAW data, which differ from the ground state's."}, "notes": ["The gradients are for atoms at rest. Vzz is the tensor's principal value of largest size. A coupling is the size of eQVzz/h, for the isotope's tabulated quadrupole moment Q (Stone, IAEA, INDC(NDS)-0833, 2021).", "Spin–orbit coupling is left out, which can move the gradients at and beside Au. In our tests it moved some heavy elements' by next to nothing, and Bi's in Bi₂Se₃ by over half."], "caution": "Some of these results are doubtful; see the notes after them.", "values": {"sites": {"Y": {"Vzz_1e21_V_per_m2": -0.27, "asymmetry": 0.0}, "Au": {"Vzz_1e21_V_per_m2": 12.5, "asymmetry": 0.0, "Vzz_axis": "along c (towards a neighbouring Y)", "isotope": "197Au", "quadrupole_coupling_size_MHz": 165, "highest_NQR_line_MHz": 82.7}, "Ga": {"Vzz_1e21_V_per_m2": 5.94, "asymmetry": 0.0, "isotope": "69Ga", "quadrupole_coupling_size_MHz": 24.6, "highest_NQR_line_MHz": 12.3}}}, "structure": {"cell": {"a": 4.587, "c": 13.228}, "sites": [["Y", "3a", 0, 0, 0], ["Au", "6c", 0, 0, 0.2282], ["Ga", "3b", 0, 0, 0.5]], "relaxed_in": "r²SCAN", "starting_structure": "a calculated one from the Alexandria database"}, "ground_state": {"method": "r²SCAN", "program": "dft", "energy_above_hull_meV_per_atom": 77, "magnetic_order": "none"}, "notes_on_the_results": {"notes": ["By Löwdin's projections in the DFT code, Au's d orbitals hold 9.61 electrons, and dxy + dx²−y² − (dxz + dyz)/2 − dz² is −0.02, with z along the axis of Vzz. These counts move charge from anions to cations, so they compare only between sites with like neighbours, and to about 0.03 electron. A positive imbalance makes Vzz more positive, but uneven p orbitals, which aren't counted, often outweigh it.", "The gradient at Au is less sure than the known error says. Those of linear gold(I) were 11 to 38% too small, and those of square-planar gold(III) up to 1.9 mm/s off, most of all where the measured one is near zero.", "At Y and Ga, a coarser mesh of k-points may change the gradient by up to a quarter, or by 0.04 × 10²¹ V/m² where it is small.", "The remaining notes are on the crystal's structure and ground state.", "Another structure of this formula, one from Alexandria in space group P6_3/mmc, lies 59 meV per atom below the crystal."]}, "run_times": {"this_property": ["r²SCAN single point with electric field gradients (4 atoms, 12,096 k-points): 69 s on 4 vCPUs (Intel Xeon).", "r²SCAN single point with electric field gradients on a coarser k-mesh as a check (4 atoms, 5,488 k-points): 48 s on 4 vCPUs (Intel Xeon).", "r²SCAN single point (4 atoms, 2,700 k-points): 16 s on 4 vCPUs (AMD EPYC).", "Together these used 8.9 vCPU-minutes."]}}